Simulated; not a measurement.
{"formula": "Mg2HgZnSe4", "space_group": "I-42m", "property": "point defect", "of": {"defect": "Hg vacancy"}, "method": {"name": "HSE06 supercell at one k-point, with the atoms held where r²SCAN+rVV10 left them after a search in PBEsol, and corrected for its size", "program": "VASP 6.6.1, with our DFT code for the band gap and the permittivities, and pydefect 0.10.1 for the correction", "known_error": "This sort of defect wasn't checked systematically, but donors' levels deeper than 0.1 eV were 0.3 eV from measured ones on average, and anion vacancies' 0.5 eV; it binds localised holes less deeply than our study in r²SCAN, by up to 2 eV in the widest gaps."}, "notes": ["Charges from +2 to −2 were calculated, in a supercell of 48 atoms whose images lie 11.1 Å apart. There, at one mean-value k-point, away from Γ, VASP relaxed 29 defect structures with PBEsol, and then, with r²SCAN+rVV10, the best at each charge that the defect held. A relaxation stops, often at its first step in the second functional, once it is predicted to gain under 4 meV more in the first or 8 meV in the second, and that gain is counted. One that runs out of steps may have up to 50 meV left. The size correction (after Kumagai and Oba) uses a static permittivity of 9.8 to 10.1 by axis.", "The remaining notes are on the crystal's structure and ground state.", "The gap in r²SCAN+rVV10 is typically 20 to 30% too narrow, by our tests.", "With spin–orbit coupling a gap in r²SCAN+rVV10 is usually too narrow, so it needn't be nearer the real one than the gap without."], "caution": "Some of these results are doubtful; see the notes after them.", "structure": {"cell": {"a": 5.936, "c": 11.681}, "sites": [["Mg", "4d", 0, 0.5, 0.25], ["Hg", "2a", 0, 0, 0], ["Zn", "2b", 0, 0, 0.5], ["Se", "8i", 0.2338, 0.2338, 0.3747]], "relaxed_in": "r²SCAN+rVV10", "starting_structure": "a calculated one from the Alexandria database"}, "values": {"host_band_gap_eV": 2.13, "stable_charges": null, "transition_levels": [{"charges": "+2/0", "above_valence_band_eV": 0.77, "below_conduction_band_eV": 1.36}, {"charges": "0/-1", "above_valence_band_eV": null, "below_conduction_band_eV": null}, {"charges": "-1/-2", "above_valence_band_eV": null, "below_conduction_band_eV": null}]}, "ground_state": {"method": "r²SCAN+rVV10", "program": "our DFT code", "energy_above_hull_meV_per_atom": 29, "magnetic_order": "none"}, "notes_on_the_results": {"notes": ["VASP then ran HSE06 on five of the defect's structures and on the perfect cell, with the atoms held. Those are the states that were stable in r²SCAN or might become so, and the hybrid hasn't tested any other charge. The valence-band top is the perfect cell's highest level, moved by r²SCAN's step from its k-point to the true top, and the gap of 2.1 eV is HSE06's by our DFT code. These values leave out spin–orbit coupling, which narrows the ground state's gap by 0.11 eV.", "A hybrid can put a charge's structures and spins in another order than r²SCAN+rVV10 does, and tends to favour bonds between anions. So any other one that r²SCAN+rVV10 had relaxed was to be repeated too, if by r²SCAN+rVV10's differences of energy it would come within 0.2 eV of being stable in HSE06, or within 0.8 eV where it has more such bonds than r²SCAN+rVV10's choice. That doesn't hold for the spread form of a carrier whose trapped form HSE06 had run. That added one run, at a charge of 0, but that changes none of the stable states.", "The level (+2/0) lies 0.77 eV above the valence-band top and 1.36 eV below the conduction-band bottom.", "At a charge of −2, its 4 nearest Se (at first 2.67 Å away) move about 0.2 Å inwards. At a charge of −1, with one unpaired electron and 66% of the atoms' spin on one Se, its 4 nearest Se (at first 2.67 Å away) move by up to 0.2 Å outwards and 0.3 Å inwards. At a charge of 0, one Se atom nearby moves 1.0 Å towards the site, and then has 1 Se at 2.42 Å and 2 Mg at 2.59 to 2.62 Å, while one other Se atom moves 1.0 Å towards the site. At a charge of +2, one Se atom nearby moves 3.4 Å, into the empty site, and then has 3 Se at 2.48 to 2.64 Å.", "At a charge of 0 at least one starting structure didn't settle, or rearranged the whole cell, and is left out. At a charge of 0 or above, the vacancy's holes can bond the anions around it in many ways. So further starting structures brought those anions together, or moved one towards the empty site. The most promising new structures, if any, were also relaxed in r²SCAN+rVV10, and count where it finds them clearly lower. A still lower one isn't ruled out.", "At a charge of +2 it has in effect become Se on Hg's site beside a vacancy of Se. No barrier to that change was calculated, so a plain vacancy may persist, with other levels. Only the nearest neighbours are listed, so longer bonds may be left out.", "The charge −1 is stable by only 0.05 eV, which is within this method's error, so it may not be stable at all.", "Separate calculations, on this crystal or similar ones, suggest that, at a charge of 0, the vacancy may have a lower structure than this search found, in which an atom of another element has left its own site for the empty one. So the values that this is estimated to change most aren't given, and others may be off by some tenths of an eV. The other values and notes are for the structures that were found, which may persist behind a barrier that wasn't calculated."]}, "run_times": {"this_property": ["Our DFT code, r²SCAN single point, 2 runs (8 atoms): 8 s (75 k-points) and 9 s (200 k-points) on 4 vCPUs (Intel Xeon 6975P-C).", "Our DFT code, r²SCAN single point with band energies, 3 runs (8 atoms): from 9 s (75 k-points, bands at 3 k-points) to 15 s (75 k-points, bands at 49 k-points) on 4 vCPUs, summing to 33 s.", "Our DFT code, HSE06 single point (8 atoms, 75 k-points): 30 s on 16 vCPUs (AMD EPYC).", "Our DFT code, r²SCAN DFPT Γ-point phonons, permittivity and Born charges with their ground state (8 atoms, 75 k-points, 7×7×7 k-mesh for the density and further k-points of its own for the field's response): 88 s on 4 vCPUs (AMD EPYC 9R45).", "pydefect, finite-size charge corrections, 38 runs: 2 to 5 s each on 4 vCPUs, summing to 1.7 min.", "Its runs, timed or not, include those on the perfect crystal, and the semilocal search for the defect's structures."]}}